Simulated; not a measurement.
{"formula": "V2AuGa", "space_group": "P4/mmm", "property": "orbital make-up of the electronic states", "method": {"name": "r²SCAN, with Löwdin's projections of the states", "program": "our DFT code", "known_error": "In our tests on 61 crystals, our DFT code and VASP agreed within 0.05 eV on a centre and 1 point on a share nine times in ten, but another choice of orbitals often changes a share by 10 to 60% of itself, and typically moves a centre by 0.1 eV, or by 0.3 for an early metal's d and 0.7 for a metal's p."}, "notes": ["Our DFT code projects the states on free atoms' orbitals, made orthogonal by Löwdin's method, and our own script averages over energy, so counts and shares are approximate.", "A shell's centre is the mean energy of the middle 80% of its filled states, over all its element's atoms, and its marks are the means around their 10% and 90% points. Its count includes its share of the bonds, so a formally empty shell has one too.", "Energies are from the Fermi level, and states are counted down to −12 eV, or −17 for V 3d, Ga 4s and Ga 4p. A shell may have gaps between its marks, so its centre is a mean and needn't be a level. Weight in a distant band can pull a mark far out, and the centre too.", "Densities of states are of both spins, and are converged to about 5%, except beside narrow peaks and in dips. Those at the Fermi level are averaged over about 0.1 eV, so beside a steep edge they take in its tail.", "The rest of the states lies in shells that aren't named, such as most elements' outer s, or in no orbital, as between the atoms. Most metals' empty p shells aren't projected on, so their neighbours' counts and shares take in part of that weight.", "These states are calculated without spin–orbit coupling, which would split Au 5d.", "The remaining notes are on the crystal's structure and ground state.", "r²SCAN can give a metal moments that are too large, or that the real one lacks, and can choose the wrong order.", "r²SCAN's large moments on V made several metals' volumes over 5% too large in our tests."], "structure": {"cell": {"a": 3.784, "c": 4.185}, "sites": [["V", "2e", 0, 0.5, 0.5], ["Au", "1a", 0, 0, 0], ["Ga", "1c", 0.5, 0.5, 0]], "relaxed_in": "r²SCAN", "starting_structure": "a calculated one from the Alexandria database"}, "values": {"filled_shells": {"V 3d": {"electrons_per_atom": 3.9, "centre_eV": -1.49, "lower_mark_eV": -4.3, "upper_mark_eV": -0.5}, "Au 5d": {"electrons_per_atom": 9.5, "centre_eV": -5.52, "lower_mark_eV": -6.4, "upper_mark_eV": -3.5}, "Ga 4s": {"electrons_per_atom": 1.3, "centre_eV": -7.16, "lower_mark_eV": -9.4, "upper_mark_eV": -2.4}, "Ga 4p": {"electrons_per_atom": 2.7, "centre_eV": -3.5, "lower_mark_eV": -6.9, "upper_mark_eV": -0.8}}, "states_at_the_fermi_level_per_eV_per_atom": 0.35, "mean_states_per_eV_per_atom_in_ranges_from_the_fermi_level": {"−1.5 to 0 eV": 0.99, "−0.3 to 0 eV": 0.42, "0 to 0.3 eV": 0.37, "0 to 1.5 eV": 0.52}, "shares_at_the_fermi_level_percent": {"V 3d": 70, "Ga 4p": 13, "Au 5d": 7, "Ga 4s": 1, "the rest": 9}, "states_at_the_fermi_level_per_eV_per_atom_of_its_element": {"V 3d": 0.49, "Au 5d": 0.09, "Ga 4s": 0.009, "Ga 4p": 0.18}}, "ground_state": {"method": "r²SCAN", "program": "our DFT code", "energy_above_hull_meV_per_atom": 0, "magnetic_order": "antiferromagnetic"}, "notes_on_the_results": {"notes": ["Within 1.5 eV of the Fermi level the density of states, per eV and atom and averaged over about 0.1 eV, is highest (1.41) at −1.10 eV. It stays above half of that from −1.93 to −0.38 eV, which reaches beyond those 1.5 eV. Within 1.5 eV of the Fermi level it is lowest (0.35) at the Fermi level."]}, "run_times": {"this_property": ["Our DFT code, r²SCAN single point with density of states (8 atoms, 405 k-points, 2,312-point k-mesh for the density of states, spin-polarised): 17 s on 16 vCPUs (AMD EPYC)."]}}